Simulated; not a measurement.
{"formula": "Pd6AuBi", "space_group": "Fm-3m", "property": "Mössbauer parameters", "of": {"nucleus": "197Au"}, "method": {"name": "r²SCAN", "program": "dft", "known_error": "In our tests on ten salts, and no alloy, its splittings missed the measured ones by 0.4 mm/s on average, and by as much where they were small."}, "notes": ["The parameters are for atoms at rest. They are calculated with harder PAW data than usual. Velocities are for the γ ray of 77.3 keV.", "The values leave out spin–orbit coupling."], "values": {"sites": {"Au": {"isomer_shift_mm_per_s": null, "quadrupole_splitting_mm_per_s": 0}}}, "structure": {"cell": {"a": 8.048}, "sites": [["Pd", "24d", 0, 0.25, 0.25], ["Au", "4a", 0, 0, 0], ["Bi", "4b", 0.5, 0.5, 0.5]], "relaxed_in": "r²SCAN", "starting_structure": "a calculated one, made by putting other elements into a structure from the Materials Project or the Crystallography Open Database and relaxing it with the learned potential PET-OMat"}, "ground_state": {"method": "r²SCAN", "program": "dft", "energy_above_hull_meV_per_atom": 0, "magnetic_order": "none"}, "notes_on_the_results": {"notes": ["At Au the isomer shift comes out as +0.85 mm/s.", "By Löwdin's projections, Au's d orbitals hold 9.71 electrons. These counts move charge from anions to cations, so they compare only between sites with like neighbours, and to about 0.03 electron.", "The isomer shift is against a source in Pt, from the density at the nucleus by a straight line that is fitted to the measured shifts of 12 sites. It misses those by nearly a fifth of their range, so the shift isn't given as a value.", "The remaining notes are on the crystal's structure and ground state.", "An estimate puts this formula's other structure higher. It rests on a stored DFT result in the DFT code's r²SCAN+rVV10, shifted by a fit to the scale of the DFT code's r²SCAN. Only the shift depends on a structure that a learned potential relaxed."]}, "run_times": {"this_property": ["r²SCAN single point with electric field gradients, 2 runs (8 atoms, 800 eV cutoff): 24 s (11×11×11 k-mesh) and 46 s (15×15×15 k-mesh) on 4 vCPUs (AMD EPYC).", "r²SCAN single point (8 atoms, 9×9×9 k-mesh): 12 s on 4 vCPUs (AMD EPYC).", "Together these used 5.5 vCPU-minutes."]}}